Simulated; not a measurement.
{"formula": "K3CuCl5", "space_group": "I422", "property": "magnetic ground state among collinear orders", "method": {"name": "r²SCAN+U+rVV10 (U = 3 eV on Cu)", "program": "dft", "known_error": "It can choose the wrong order, or give one to a crystal that really has none, and on three antiferromagnets of divalent Cu in our tests, r²SCAN with a U made the strongest coupling 1.3 to 1.9 times the measured one. Its competing phases and elements may have used any of our builds. Put on one zero, their energies agreed within 0.13 meV per atom in nine of ten, but about one magnetic run in fifty ended in another state."}, "notes": ["The moments are spins alone, and a site's is that within a sphere whose radius is about 0.4 of its atom's shortest bond.", "A label such as Cl2 counts that element's sites, in the structure's order.", "In our tests on five chlorides and bromides, the gap in r²SCAN with a U was up to 1.5 eV too narrow.", "With a U, an order of the d orbitals can distort a crystal far more than it really does."], "caution": "Some of these results are doubtful; see the notes after them.", "structure": {"cell": {"a": 8.246, "c": 14.232}, "sites": [["K", "2a", 0, 0, 0], ["K", "2b", 0, 0, 0.5], ["K", "8j", 0.1644, 0.6644, 0.25], ["Cu", "4c", 0, 0.5, 0], ["Cl", "4e", 0, 0, 0.281], ["Cl", "16k", 0.1188, 0.3319, 0.1021]], "relaxed_in": "r²SCAN+U+rVV10 (U = 3 eV on Cu)", "starting_structure": "a calculated one from the Alexandria database"}, "values": {"magnetic_order": "ferromagnetic", "kind_of_order_is_decided_in_this_method": false, "net_moment_μB_per_formula_unit": 1.0, "magnetisation_T": 0.048, "site_moments_μB": {"Cu": 0.61, "Cl2": 0.07}, "list_of_orders": [{"order": "parallel spins", "energy_meV_per_magnetic_atom": 0}, {"order": "spins opposed in none of the Cu–Cu pairs at 5.83 Å and all at 7.12 Å", "energy_meV_per_magnetic_atom": 0.0}, {"order": "spins opposed in half of the Cu–Cu pairs at 5.83 Å and all at 7.12 Å", "energy_meV_per_magnetic_atom": 0.1}, {"order": "spins opposed in half of the Cu–Cu pairs at 5.83 Å and none at 7.12 Å", "energy_meV_per_magnetic_atom": 0.1}, {"order": "spins opposed in all of the Cu–Cu pairs at 5.83 Å and all at 7.12 Å", "energy_meV_per_magnetic_atom": 0.3}]}, "ground_state": {"method": "r²SCAN+U+rVV10", "program": "dft", "energy_above_hull_meV_per_atom": 26}, "notes_on_the_results": {"notes": ["By their coarse meshes of k-points, the list's energies can be several meV off.", "The lowest orders that were compared lie within 1 meV per magnetic atom of each other, so in this method the crystal would order only below about 10 K, if at all, unless other pairs of spins couple more strongly.", "The crystal's relaxation moved far from the starting structure.", "The crystal's relaxation began in space group I4/mcm with 18 atoms in the primitive cell, and didn't keep that symmetry.", "The magnetic order is undecided, since the lowest states are too close to rank with confidence. One of them has opposed spins and no net moment, and the values are for another.", "This is the lowest state found from eight collinear starts. The list's distances and energies, per Cu, are from rougher runs with fewer k-points, on the structure relaxed from parallel spins. With the full k-points, and relaxed only where that promised a gain, the best other state lies within 0.1 meV per Cu of it. The list leaves out further states, from +0.1 up.", "The electrons with a U may settle in several states, and this is the lowest that a search found in this cell. The orbitals with a U have less symmetry than the starting structure, and the atoms were free to follow. A run that starts from free atoms' orbitals, with high parallel spins, ends instead in a metal. That lies 29 meV per atom above the lowest state that a search of the orbitals finds, with both on a starting guess that a learned potential had relaxed and DFT hadn't."]}}